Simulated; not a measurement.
{"reaction": "[MoO₃(OH)]⁻ + H₂O + H⁺ + e⁻ ⇌ [MoO(OH)₄]⁻", "what": "Reduction of Mo(VI) with only water's ligands, at a net charge of −1, to Mo(V), with a proton for each electron", "about": "An equilibrium in water at 25 °C and infinite dilution, of the sort that decides what wet etches, cleans and polishes dissolve and keep in solution. A complex here has one central atom, and is given in its lowest form found, with whatever number of bound waters that has. Ions and ligands are crossed to fill series, so many of these species would really precipitate, polymerise or react further, or form too slowly to be seen, and none of that is considered.", "series": ["Reduction of M(VI) with only water's ligands, at a net charge of −1, to M(V), with a proton for each electron", "Reduction of Mo(VI) with only water's ligands, at a net charge of q, to Mo(V), with a proton for each electron"], "method": {"solvent": "There are two models of the water, both inside a continuum. The fuller one gives each solute 12 explicit outer waters, beyond any that are bound to its centre. The other has no outer waters. The continuum has no hydrogen bonds, and hydrates small or highly charged ions too weakly, so without outer waters a reaction that neutralises charge is often too favourable by many powers of ten.", "structures": "The learned potential OrbMol-v2, with a cheap continuum and corrections from DFT, searched the number of bound waters, the donors, the protons' places, the shape and the conformation. The lowest forms were then relaxed in B3LYP-D4 by PySCF, in C-PCM water with SMD's radii, with def2-SVP on H to F, def2-TZVP on heavier atoms (less the main groups' f functions), and diffuse functions on N, chalcogens and halogens. They were ranked by their free energy in ωB97M-V, the main method, less 8 kJ/mol for each bound water, which is our estimate of its gain from outer waters. The lowest was given outer waters, as were any close second and any likely form with one or two more bound waters, which may last only among outer ones. The lowest of those was then taken, by that method and the potential's vibrations, or by DFT's own where those were in doubt. It's used in every method. The model with no outer waters uses the form from which that cluster was begun, which needn't be its own lowest. Except under its clusters, a species is described below as it is with no outer waters.", "outer_waters": "The learned potential searched about 250 arrangements of the outer waters on that form, and B3LYP-D4 relaxed the whole of the likeliest cluster in which the solute keeps its protons and ligands. Its vibrations are from one-sided differences of DFT's forces, less the potential's estimate of their anharmonic error. A solute X has the chemical potential of X(H₂O)₁₂, less that of (H₂O)₁₂ at a twelfth of the liquid's concentration. One minimum so stands for the liquid's many arrangements. Bound waters may come off as it relaxes, which leaves more than 12 outer ones, and those further ones are subtracted at water's own chemical potential. The solute's conformation isn't searched again among the waters, so it may keep an inner hydrogen bond that they would really open. A free ligand, or an ion with only water's ligands, usually has the mean of two or three independent searches. Any CCSD(T) value with outer waters is ωB97M-V's, plus what CCSD(T) changes in the reaction without them, in which each proton is for this counted as H₃O⁺ less H₂O. There is none if a species has another form among the waters.", "free_energies": "All methods share the terms for nuclear motion: a rigid rotor with B3LYP-D4's unscaled harmonic vibrations, from differences of its forces, with Grimme's free-rotor entropy for modes under about 100 cm⁻¹. Small imaginary wavenumbers, which waters' nearly free turns often give, count as real. The terms include the spin's multiplicity and the symmetry number, which for a complex and its clusters is that of its donors on the nearest ideal polyhedron, halved if it's chiral and its ligand isn't. A linear complex has the whole molecule's, if that is larger. Other forms, conformers and orbital degeneracy aren't counted. Solutes are at 1 mol/L, and water is the pure liquid.", "stand_ins": "So it searched again, with a closed-shell element standing in for the centre, for the forms and outer waters of [MoO₃(OH)]⁻, and for the forms and outer waters of [MoO(OH)₄]⁻. DFT relaxed both results with the real element, and the second was taken if it was clearly lower or a new form.", "energies": "Final energies are single points by PySCF, in the def2-TZVPD basis with density fitting, in SMD's continuum of water at 25 °C, with SMD18's radii for Br and I and at least 2 Å for each metal. Elements past Kr have def2's scalar-relativistic core potentials, and there is no other relativity, no spin–orbit coupling and no counterpoise correction. The second continuum is C-PCM, with 1.2 times the van der Waals radii (1.32 Å for H, and at least 2.4 Å for metals) and no surface tensions. The values in a vacuum are on the same structures. There most ions with two or more negative charges don't bind their last electrons, which only the basis holds in. Open shells are unrestricted. Several fillings of the centre's open shell were tried where its levels lie close.", "water": "With outer waters, a water molecule's chemical potential is the step from (H₂O)₁₂ to (H₂O)₁₃, by the means of about 16 searches of each. Without them, it's that of one molecule in the continuum, at 55.34 mol/L.", "electrons": "The electron is at the standard hydrogen electrode, with H₂ gas at 1 bar calculated in the same method.", "properties": "Charges, spins and Wiberg's bond orders are of ωB97M-V's orbitals in SMD, in intrinsic atomic orbitals that are built on the free atoms' Hartree–Fock orbitals. The frontier levels are that calculation's too, where the lowest empty one is often a diffuse state, and the dipole is about the centre of mass.", "tests": "Of 464 species that were searched again with twice the starts, 13 came out over 14 kJ/mol lower with outer waters, which is 2.5 powers of ten in a constant, and 13 as much higher. The largest fall was 25 kJ/mol. Of 925 searches of outer waters on ions that had several, 1 ended over 25 kJ/mol above their middle one, or the lower of two. Such a stray is left out, but wouldn't be noticed in a complex with a ligand, which nearly always has only one. In 189 reactions with no outer waters, ωB97M-V/def2-QZVPPD was 2.9 kJ/mol from the main method on average (4.2% of their free energies' mean size). In 189 reactions with no outer waters, ωB97M-V by Psi4 was 0.9 kJ/mol from the main method on average (1.3% of their free energies' mean size).", "runs": "The runs below include those on rival forms, whose warnings needn't apply to the forms that are used."}, "results": [{"model": "with 12 outer waters", "equation": "[MoO₃(OH)]⁻ + H₂O + H⁺ + e⁻ ⇌ [MoO(OH)₄]⁻", "known_error": "Against 76 potentials that were measured, or follow from measured constants, ωB97M-V's values with 12 outer waters were 0.20 V off on average (34% of their mean size), with a mean error of +0.12. The other methods' average misses were: PBE0-D3(BJ) 0.19, r²SCAN-D4 0.31, CCSD(T) 0.08 (on 12). Between like-charged cases that differ only in the ion or the ligand, the 104 changes were off by 35% of their measured mean size, and 96% of the 83 of 0.2 V or more had the right sign. Within one oxidation state, the 46 changes were off by 14% of their measured mean size, and 100% of the 35 of 0.2 V or more had the right sign. The check of ωB97M-V, whose marks were 0.3 V, 50% and 85%, was passed. For the 6 with this case's charges, the mean error was +0.17, with a standard deviation of 0.39. For the 47 with only water's ligands, the mean error was +0.14, with a standard deviation of 0.27. Too few have this ion to give an error for those.", "scatter": "Independent searches of one solute's outer waters scatter by about 6 kJ/mol, which here is a standard deviation of about 0.05 in the value.", "standard potential against the hydrogen electrode, in V": {"ωB97M-V": 0.09, "PBE0-D3(BJ)": -0.2, "r²SCAN-D4": -0.42}, "agreement": "The 3 methods differ in sign, and span 0.51. They share the structures and the model of the water, whose errors aren't in that spread."}, {"model": "with no outer waters", "equation": "[MoO₃(OH)]⁻ + H₂O + H⁺ + e⁻ ⇌ [MoO(OH)₄]⁻", "known_error": "Against 76 potentials that were measured, or follow from measured constants, ωB97M-V's values with no outer waters were 0.47 V off on average (83% of their mean size), with a mean error of +0.43. The other methods' average misses were: PBE0-D3(BJ) 0.36, r²SCAN-D4 0.27, LC-ωPBE-D3(BJ) 0.44, CCSD(T) 0.29 (on 12). Between like-charged cases that differ only in the ion or the ligand, the 104 changes were off by 29% of their measured mean size, and 99% of the 83 of 0.2 V or more had the right sign. Within one oxidation state, the 46 changes were off by 18% of their measured mean size, and 100% of the 35 of 0.2 V or more had the right sign. The check of ωB97M-V, whose marks were 0.3 V, 50% and 85%, was missed. For the 6 with this case's charges, the mean error was +0.29, with a standard deviation of 0.45. For the 47 with only water's ligands, the mean error was +0.43, with a standard deviation of 0.37. Too few have this ion to give an error for those.", "standard potential against the hydrogen electrode, in V": {"ωB97M-V": -0.05, "PBE0-D3(BJ)": -0.24, "r²SCAN-D4": -0.5, "LC-ωPBE-D3(BJ)": 0.0}, "agreement": "The 4 methods agree in sign, and span 0.50. They share the structures and the model of the water, whose errors aren't in that spread.", "in_another_continuum": {"ωB97M-V in C-PCM": 0.03}}], "change_per_unit_of_pH_V": -0.059, "free_energy's_parts_kJ_per_mol, with H₂ as the reductant": {"ωB97M-V energy in a vacuum": -92.4, "ωB97M-V SMD solvation": 40.1, "B3LYP-D4 nuclear motion, with spin and symmetry": 57.6, "total with no outer waters": 5.2, "ωB97M-V change to the model with outer waters": -14.3, "total with 12 outer waters": -9.0}, "species": [{"species": "[MoO₃(OH)]⁻", "spin": "singlet", "coordination_number": 4, "shape": "tetrahedral", "bonds_to_the_centre": [{"donor": "O", "B3LYP-D4_lengths_Å": [1.736, 1.738, 1.738], "ωB97M-V_bond_orders": [1.5, 1.48, 1.48]}, {"donor": "OH", "B3LYP-D4_lengths_Å": [1.916], "ωB97M-V_bond_orders": [0.71]}], "ωB97M-V_charges_e": {"Mo": 1.88, "O, on average": -0.81, "OH": -0.45}, "most_positive_proton": {"on": "O", "ωB97M-V_charge_e": 0.415, "B3LYP-D4_bond_length_Å": 0.972}, "ωB97M-V_levels_eV": {"highest filled": -10.364, "lowest empty": 0.836}, "ωB97M-V_dipole_D": 4.85, "ωB97M-V_SMD_solvation_energy_kJ_per_mol": -283.3, "B3LYP-D4_zero_point_energy_kJ_per_mol": 55.8, "symmetry_number": 3, "searched": {"relaxations by the learned potential": 528, "constitutions ranked by DFT": 25, "forms that DFT began to relax": 13}, "B3LYP-D4_harmonic_wavenumbers_cm⁻¹": "182 224 226 286 312 315 622 722 862 867 946 3765", "B3LYP-D4_atoms_Å": "Mo 0.000 0.000 0.000; O -1.438 0.974 -0.074; O -0.019 -1.342 -1.368; O 1.384 1.037 -0.175; O 0.070 -0.829 1.524; H -0.023 -1.051 -2.295", "its_clusters_with_outer_waters": [{"hydrogen_bonds_given_to_the_outer_waters": 1, "hydrogen_bonds_taken_from_them": 7, "ωB97M-V_charge_on_them_e": -0.24, "B3LYP-D4_bonds_to_the_centre_Å": {"O": [1.742, 1.743, 1.754], "OH": [1.863]}, "ωB97M-V_chemical_potential_less_that_with_no_outer_waters_kJ_per_mol": 3.2}, {"hydrogen_bonds_given_to_the_outer_waters": 1, "hydrogen_bonds_taken_from_them": 6, "ωB97M-V_charge_on_them_e": -0.2, "B3LYP-D4_bonds_to_the_centre_Å": {"O": [1.74, 1.747, 1.747], "OH": [1.873]}, "ωB97M-V_chemical_potential_less_that_with_no_outer_waters_kJ_per_mol": 5.3}, {"hydrogen_bonds_given_to_the_outer_waters": 1, "hydrogen_bonds_taken_from_them": 6, "ωB97M-V_charge_on_them_e": -0.19, "B3LYP-D4_bonds_to_the_centre_Å": {"O": [1.739, 1.747, 1.748], "OH": [1.872]}, "ωB97M-V_chemical_potential_less_that_with_no_outer_waters_kJ_per_mol": 5.3}], "the_first_cluster's_B3LYP-D4_atoms_Å": "Mo 0.000 0.000 0.000; O -1.138 1.270 0.363; O -0.601 -1.012 -1.445; O 1.551 0.700 -0.375; O 0.185 -1.043 1.398; H 0.004 -1.803 -1.692; O 0.356 -4.919 -0.134; H -0.006 -4.487 0.684; H -0.359 -5.486 -0.460; O 0.616 0.184 3.829; H 0.454 -0.321 3.000; H 0.072 0.996 3.702; O 1.525 -3.744 3.929; H 2.067 -3.221 3.297; H 1.229 -3.085 4.600; O 0.582 -1.805 5.706; H 0.553 -1.019 5.105; H 1.226 -1.572 6.391; O -0.242 3.895 -0.150; H -0.942 4.479 0.176; H -0.584 2.990 0.010; O -0.560 -3.640 2.088; H -0.421 -2.706 1.822; H 0.121 -3.776 2.790; O 1.050 -2.952 -1.913; H 1.870 -2.553 -1.531; H 0.801 -3.678 -1.286; O 3.374 0.195 3.328; H 3.488 0.818 2.572; H 2.431 0.304 3.590; O 3.230 -1.637 -0.768; H 2.804 -0.758 -0.774; H 3.185 -1.892 0.182; O 2.709 -2.115 1.955; H 1.802 -1.813 1.726; H 3.076 -1.341 2.450; O -1.003 2.298 3.016; H -1.094 1.973 2.094; H -0.529 3.139 2.928; O 3.589 1.818 1.088; H 3.363 2.746 1.252; H 2.847 1.469 0.542"}, {"species": "[MoO(OH)₄]⁻", "spin": "doublet", "spins_tried": ["doublet"], "ωB97M-V_⟨S²⟩": 0.755, "coordination_number": 5, "shape": "distorted square pyramidal", "bonds_to_the_centre": [{"donor": "O", "B3LYP-D4_lengths_Å": [1.706], "ωB97M-V_bond_orders": [1.7]}, {"donor": "OH", "B3LYP-D4_lengths_Å": [1.979, 1.979, 1.979, 1.979], "ωB97M-V_bond_orders": [0.65, 0.65, 0.65, 0.65]}], "ωB97M-V_charges_e": {"Mo": 1.82, "OH, on average": -0.53, "O": -0.7}, "ωB97M-V_spin_on_the_centre": 0.99, "most_positive_proton": {"on": "O", "ωB97M-V_charge_e": 0.385, "B3LYP-D4_bond_length_Å": 0.971}, "ωB97M-V_levels_eV": {"highest filled": -8.489, "lowest empty": 0.633}, "ωB97M-V_dipole_D": 1.46, "ωB97M-V_SMD_solvation_energy_kJ_per_mol": -274.1, "B3LYP-D4_zero_point_energy_kJ_per_mol": 145.7, "symmetry_number": 4, "searched": {"relaxations by the learned potential": 528, "constitutions ranked by DFT": 23, "forms that DFT began to relax": 13}, "B3LYP-D4_harmonic_wavenumbers_cm⁻¹": "95 219 221 222 246 268 269 336 359 363 411 513 548 549 602 767 783 786 792 939 3766 3766 3766 3768", "B3LYP-D4_atoms_Å": "Mo 0.000 0.000 0.000; O 1.758 -0.358 -0.836; O -1.641 -0.905 0.635; O -0.155 1.678 0.267; O 0.825 -0.828 1.598; O -0.708 -0.428 -1.798; H 2.455 -0.536 -0.184; H -2.311 -1.002 -0.060; H 0.168 -1.140 2.241; H -0.027 -0.386 -2.488", "its_clusters_with_outer_waters": [{"hydrogen_bonds_given_to_the_outer_waters": 4, "hydrogen_bonds_taken_from_them": 8, "ωB97M-V_charge_on_them_e": -0.32, "B3LYP-D4_bonds_to_the_centre_Å": {"O": [1.7], "OH": [1.962, 1.981, 1.996, 2.0]}, "ωB97M-V_chemical_potential_less_that_with_no_outer_waters_kJ_per_mol": 2.0}, {"hydrogen_bonds_given_to_the_outer_waters": 4, "hydrogen_bonds_taken_from_them": 8, "ωB97M-V_charge_on_them_e": -0.37, "B3LYP-D4_bonds_to_the_centre_Å": {"O": [1.692], "OH": [1.979, 1.994, 1.995, 1.996]}, "ωB97M-V_chemical_potential_less_that_with_no_outer_waters_kJ_per_mol": -3.8}, {"hydrogen_bonds_given_to_the_outer_waters": 4, "hydrogen_bonds_taken_from_them": 7, "ωB97M-V_charge_on_them_e": -0.32, "B3LYP-D4_bonds_to_the_centre_Å": {"O": [1.696], "OH": [1.966, 1.984, 1.996, 1.997]}, "ωB97M-V_chemical_potential_less_that_with_no_outer_waters_kJ_per_mol": -0.1}], "the_first_cluster's_B3LYP-D4_atoms_Å": "Mo 0.000 0.000 0.000; O 1.951 0.377 -0.229; O -1.253 -1.398 0.634; O -0.879 1.382 -0.456; O 0.450 0.159 1.939; O 0.234 -1.139 -1.580; H 2.309 0.908 0.507; H -1.782 -1.872 -0.050; H -0.227 -0.203 2.546; H 1.047 -1.036 -2.132; O 3.168 1.322 -2.432; H 4.094 1.472 -2.190; H 2.725 1.028 -1.592; O -2.731 -2.921 -1.206; H -3.261 -3.573 -0.723; H -1.904 -3.399 -1.462; O 2.443 -1.222 -3.280; H 3.004 -1.879 -2.808; H 2.846 -0.346 -3.087; O 2.939 -2.113 0.516; H 3.016 -1.933 1.482; H 2.646 -1.244 0.152; O 0.566 -3.552 1.029; H -0.115 -2.847 0.940; H 1.403 -3.091 0.786; O 2.530 -1.289 3.142; H 1.851 -0.714 2.718; H 1.996 -2.026 3.508; O -1.516 -1.450 3.337; H -0.851 -2.120 3.600; H -1.583 -1.551 2.357; O 0.627 -3.290 3.737; H 0.647 -4.119 4.238; H 0.621 -3.546 2.779; O 3.878 -3.151 -1.839; H 4.841 -3.079 -1.921; H 3.676 -2.858 -0.920; O 2.193 2.186 2.068; H 2.699 2.323 2.882; H 1.520 1.489 2.271; O -0.181 -3.795 -1.760; H -0.002 -2.816 -1.753; H 0.104 -4.055 -0.863; O 0.610 3.804 0.395; H 0.052 3.084 0.047; H 1.207 3.345 1.023"}], "run_times": ["a search by a learned potential (OrbMol-v2, with a cheap continuum), with single points by B3LYP-D4 in C-PCM water in PySCF, 3 runs (3 to 15 atoms): 18 to 96 s each on 8 vCPUs (AMD EPYC).", "relaxation of the likeliest forms by B3LYP-D4 in C-PCM water, in PySCF, 5 runs (3 to 9 atoms): 17 to 194 s each on 4 vCPUs (AMD EPYC).", "a search by a learned potential (OrbMol-v2, with a cheap continuum), with single points and forces by B3LYP-D4 in C-PCM water in PySCF, 2 runs (13 to 15 atoms): 166 to 222 s each on 8 vCPUs (AMD EPYC).", "a search by a learned potential (OrbMol-v2, with a cheap continuum and a closed-shell stand-in for the centre), with single points by B3LYP-D4 in C-PCM water in PySCF (15 atoms): 79 s on 8 vCPUs (AMD EPYC).", "a search by a learned potential (OrbMol-v2, with a cheap continuum and a closed-shell stand-in for the centre), with single points and forces by B3LYP-D4 in C-PCM water in PySCF, 3 runs (13 to 15 atoms): 148 to 181 s each on 8 vCPUs (AMD EPYC).", "vibrations by B3LYP-D4 in C-PCM water, in PySCF, 4 runs (2 to 10 atoms): 5 to 320 s each on 4 vCPUs (AMD EPYC).", "def2-TZVPD single points in PySCF, in four functionals in SMD water, and in ωB97M-V also in C-PCM and a vacuum, 5 runs (2 to 10 atoms): 5 to 221 s each on 4 vCPUs (AMD EPYC).", "a search for forms with more bound waters by a learned potential (OrbMol-v2, with a cheap continuum), with single points by B3LYP-D4 in C-PCM water in PySCF, 2 runs (12 to 13 atoms): 40 to 43 s each on 8 vCPUs (AMD EPYC).", "a search of outer waters by a learned potential (OrbMol-v2, with a cheap continuum), 6 runs (42 to 46 atoms): 443 to 897 s each on 32 vCPUs (AMD EPYC, Intel Xeon).", "relaxation with outer waters by B3LYP-D4 in C-PCM water, in PySCF, 12 runs (42 to 46 atoms): 428 to 1,652 s each on 16 vCPUs (AMD EPYC, Intel Xeon).", "a search of outer waters by a learned potential (OrbMol-v2, with a cheap continuum), with a closed-shell stand-in for the centre, 6 runs (42 to 46 atoms): 408 to 1,545 s each on 32 vCPUs (AMD EPYC, Intel Xeon).", "vibrations with outer waters by B3LYP-D4 in C-PCM water, in PySCF, 9 runs (42 to 46 atoms): 1,369 to 1,847 s each on 32 vCPUs (AMD EPYC, Intel Xeon).", "def2-TZVPD single points in PySCF, in three functionals in SMD water, 6 runs (42 to 46 atoms): 581 to 1,410 s each on 16 vCPUs (AMD EPYC, Intel Xeon).", "relaxation of the likeliest forms by B3LYP-D4 in C-PCM water, in PySCF, 4 runs (10 to 13 atoms): 134 to 331 s each on 8 vCPUs (AMD EPYC, Intel Xeon).", "relaxation by B3LYP-D4 in C-PCM water, in PySCF (2 atoms): 17 s on 4 vCPUs (AMD EPYC)."]}